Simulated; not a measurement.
{"formula": "YPS", "space_group": "Pnma", "property": "band gap under pressure", "method": {"name": "r²SCAN, from cells of slightly less and more volume with the shape and atoms relaxed, at 0 K", "program": "dft", "known_error": "In our tests of r²SCAN on nine mostly stiff crystals without moments, the gap's dE/d ln V was on average 1.0 eV from the measured one and its dE/dP 7 meV per GPa, though a soft crystal's error per GPa can be many times that."}, "caution": "Some of these results are doubtful; see the notes after them.", "structure": {"cell": {"a": 5.378, "b": 5.335, "c": 16.744}, "sites": [["Y", "4c", 0.0124, 0.25, 0.147], ["Y", "4c", 0.4855, 0.25, 0.8619], ["P", "8d", 0.2043, 0.5386, 0.9972], ["S", "4c", 0.0089, 0.25, 0.3162], ["S", "4c", 0.4867, 0.25, 0.6888]], "relaxed_in": "r²SCAN", "starting_structure": "a calculated one from the Materials Project"}, "values": {"gap_slope_with_pressure_meV_per_GPa": -25.6, "gap_slope_with_log_volume_eV": 2.18, "least_direct_gap_slope_with_log_volume_eV": null, "hydrostatic_bulk_modulus_GPa": 85.3}, "ground_state": {"method": "r²SCAN", "program": "dft", "energy_above_hull_meV_per_atom": 0, "band_gap_eV": 0.52, "magnetic_order": "none"}, "notes_on_the_results": {"notes": ["With 2% less and more volume (steps of 0.02 in ln V), and the shape and atoms relaxed, the pressure changes by +1.78 and −1.63 GPa, which is a bulk modulus of 85.3 GPa. Each 1% of volume changes a by 0.34%, b by 0.31% and c by 0.35%.", "The r²SCAN gap changes by −45 meV when squeezed and by +43 meV when stretched, so dE/d ln V is 2.18 eV and dE/dP is −25.6 meV per GPa.", "The least direct gap changes by −66 meV when squeezed and by +53 meV when stretched. Those make no single slope. The squeezed side alone gives a dE/d ln V of 3.30 eV and the stretched side 2.66, and neither counts as a result.", "The remaining notes are on the crystal's structure and ground state.", "At its size, the gap in r²SCAN is typically 20 to 40% too narrow, by our tests, and can be under half the real one."]}, "run_times": {"this_property": ["r²SCAN relaxation in a fixed cell, 6 runs (24 atoms, 100 k-points): from 17 s (3 steps) to 26 s (5 steps) on 16 vCPUs (AMD EPYC), summing to 2.1 min.", "r²SCAN single point with band energies, 3 runs (24 atoms, 50 k-points, bands at 35 k-points): 11 to 15 s each on 16 vCPUs (AMD EPYC), summing to 39 s.", "Together these used 44 vCPU-minutes."]}}